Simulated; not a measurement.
{"material": "amorphous SiO₂/largely crystalline HfO₂ with an oxide layer of 50% Al and 50% Ho, at 10.9×10¹⁴ cations/cm²", "family": "thinner and thicker dipole layers between amorphous silica and largely crystalline hafnia", "design": {"dopant": "Al", "codopant": "Ho", "share": 50, "cations": 12}, "added_cations_1e14_per_cm2": {"Al": 5.44, "Ho": 5.44}, "method": "Learned potentials made this structure. NEP89 quenched the two films, and PET-MAD relaxed them, and then, with every mass set to 25 u, melted the middle of the stack at 5000 K, held it at 3200 K for 4.5 ps, cooled it to 1400 K in 9 ps and then to 100 K, and relaxed it. r²SCAN in our DFT code at 500 eV (PAW, Γ point, dipole correction) then relaxed it for up to 12 steps, towards 0.12 eV/Å. Atoms tagged 0 stayed where the potentials put them, and those tagged 2 moved as one body. The undoped stacks' and crystalline oxides' values were calculated beforehand in our DFT code, with the same PAW files. A threshold shift is the vacuum step of a blank, which is the same stack with a layer of HfO₂, less this stack's. The learned potential is poor for open 4f shells, so it melted Y in place of Ho, and only the DFT relaxation tells the two apart. There Ho is trivalent, with its 4f electrons held in the core, so their levels are left out of the gap. The blank's layer has as many cations as this one. What HSE06 adds to the blank is taken from a blank with eight. No cell was tested for whether bonds still join the silica to the hafnia.", "check_against_measurements": "At this dose the method failed its check. With La, Al and Y, mean shifts from the blank were 0.37 V off, where predicting no shift gives 0.29, though the three came out in the measured order. From the stack with no layer, which wasn't the check's zero, they were 0.20 V off. The measured values were interpolated or scaled from other doses, and the other elements and quantities are unchecked at this one. Measured with Al alone, in other stacks: +40 mV for each 10¹⁴/cm² (Suarez-Segovia et al., IEEE Electron Device Letters), and +0.12 V for 0.56 nm of its oxide (Zheng et al., IEEE Transactions on Electron Devices, 2022). No measured shift was compared for Ho.", "limits": "There is no silicon channel, gate metal or fixed charge, and the layer was put at the interface by hand. The potentials have no explicit long-range electrostatics. PET-MAD's energies favour large dipoles more than r²SCAN's do, so it probably exaggerates differences between layers. The slab's free faces can set its gap. The melt's height is fixed by an assumed volume for each oxide, which the added thickness mostly repeats.", "note": "This is one small glass. Its step scatters from glass to glass by 0.6 to 1.2 V, depending on the layer, so only the mean of many is a prediction. A state's shares are as our DFT code divides it among the atoms, and another division would give other shares.", "caution": "Some of these results are doubtful; see the notes after them.", "zero_of_the_shifts": "The blank only adds HfO₂ to HfO₂, which should shift nothing, yet its vacuum step lies 0.41 ± 0.05 V from that of the stack with no layer, for an unknown cause. So the zero of these shifts is unsure by about that much, and those from the blank were mostly more negative than the measured ones. This layer's mean shift is negative from the blank and positive from the stack with no layer, so the calculation doesn't show which way it moves a threshold.", "threshold_shift_of_all_cells_V": {"mean": -0.282, "standard_error": 0.087, "cells": 128, "mean_from_the_stack_with_no_layer": 0.128}, "r2SCAN": {"vacuum_step_hafnia_less_silica_eV": -0.879, "slab_gap_eV": 3.799, "highest_filled_state_shares": {"O": 0.95, "Si": 0.0, "Hf": 0.05, "Al": 0.0, "Ho": 0.0}, "lowest_empty_state_shares": {"O": 0.47, "Si": 0.01, "Hf": 0.43, "Al": 0.01, "Ho": 0.07}, "threshold_shift_V": -0.672, "largest_force_left_eV_per_angstrom": 0.074, "dopants": {"Al": {"effective_coordination_number": 3.91, "oxygen_bond_angstrom": 1.758, "share_of_its_oxygens_on_Si": 0.48, "share_of_its_oxygens_on_Hf": 0.33}, "Ho": {"effective_coordination_number": 5.5, "oxygen_bond_angstrom": 2.271, "share_of_its_oxygens_on_Si": 0.34, "share_of_its_oxygens_on_Hf": 0.59}}, "Si_O_Si_bridges": 39, "oxygens_on_one_Si": 18, "O_O_bonds": 0}, "structure_from_the_learned_potentials": {"cell_angstrom": [10.5, 10.5, 30.0], "elements": "O Si Si O O O Si O O O O Si O Si Si O Si Si O O O Si Si O O O O O O O O O Si O O O Si Si O O O Si O O O O Si O Si O Si O O O O Si O O Si Si O O Si Si O O Si O Si O O O Hf O O Hf O O Hf O O O Hf Hf Hf O O Hf O O Hf O O Hf O O O Hf O O O O O O Hf Hf O O O O O O O O O O O Hf Hf O O O O O O Hf Hf O O Hf O O Hf Hf Hf O O O O Hf O Hf Hf Hf O Al O Ho O O O Ho O O O Ho Ho Ho O O O O Ho O Al Al O O Al Al O Al O O", "tags": "110111100111101011111011101101111001010000000011000001100111110010010000122122112221122122111222111111122111211212221221112122122211222221111221111111111111111111111111111111", "positions_angstrom": [[10.46, 4.646, 9.861], [2.279, 8.476, 9.248], [0.545, 3.571, 8.794], [0.691, 4.861, 12.309], [1.437, 8.608, 10.639], [6.969, 2.377, 12.118], [2.817, 2.662, 10.161], [4.433, 6.752, 5.207], [5.133, 9.379, 5.703], [0.196, 0.323, 10.437], [4.952, 5.635, 9.422], [8.492, 7.553, 10.903], [8.844, 9.012, 10.334], [8.955, 9.348, 6.843], [5.277, 6.599, 15.485], [5.259, 4.156, 5.263], [2.58, 4.947, 15.612], [9.112, 10.193, 13.352], [4.731, 10.252, 15.798], [3.888, 1.683, 9.48], [8.746, 4.291, 11.808], [8.358, 6.497, 8.097], [1.014, 9.906, 11.483], [6.185, 4.924, 12.402], [3.058, 4.215, 10.109], [4.256, 7.725, 7.644], [8.658, 6.525, 9.652], [9.686, 6.794, 11.751], [6.817, 6.023, 8.021], [2.301, 0.055, 12.229], [5.899, 6.326, 18.82], [2.735, 2.516, 11.839], [4.616, 0.235, 9.282], [9.848, 2.943, 7.819], [9.446, 10.3, 8.057], [4.832, 7.763, 16.553], [4.066, 5.213, 5.641], [2.677, 1.422, 13.049], [5.896, 3.523, 7.673], [5.955, 1.586, 5.748], [10.474, 4.151, 5.53], [6.244, 3.152, 6.127], [1.408, 8.662, 7.88], [2.59, 8.597, 5.64], [10.284, 9.016, 5.918], [8.441, 7.936, 7.417], [7.158, 3.967, 11.569], [9.791, 3.218, 18.923], [6.064, 0.06, 6.361], [7.864, 3.404, 5.941], [1.165, 8.214, 6.347], [2.559, 4.74, 5.193], [1.379, 4.453, 7.696], [8.223, 1.033, 10.058], [1.375, 2.376, 9.457], [1.242, 4.994, 6.145], [0.971, 6.608, 6.176], [2.65, 6.882, 9.331], [9.995, 5.226, 11.295], [9.307, 10.443, 9.659], [5.585, 0.075, 10.553], [6.902, 4.014, 9.975], [9.262, 3.897, 6.605], [3.867, 6.323, 8.434], [3.438, 9.608, 9.318], [5.434, 0.229, 7.861], [4.122, 8.143, 6.046], [10.45, 9.541, 12.685], [6.134, 4.733, 8.734], [9.126, 5.378, 7.247], [7.634, 10.082, 6.204], [3.843, 5.244, 7.24], [9.0, 9.453, 17.826], [5.584, 7.681, 22.99], [5.583, 10.404, 22.797], [1.006, 0.896, 15.869], [9.084, 7.68, 22.989], [7.336, 5.194, 24.751], [0.683, 4.47, 17.745], [7.364, 9.394, 19.328], [9.086, 10.404, 22.797], [0.333, 2.753, 24.801], [9.084, 3.901, 24.378], [6.096, 0.661, 19.541], [6.074, 8.165, 18.225], [3.833, 5.195, 24.752], [9.082, 2.43, 22.989], [3.514, 2.588, 18.325], [3.833, 8.003, 24.804], [7.333, 2.753, 24.807], [9.081, 10.343, 20.742], [0.148, 1.091, 21.096], [1.403, 1.698, 14.066], [9.085, 9.15, 24.38], [0.334, 8.002, 24.803], [0.334, 10.445, 24.754], [1.764, 3.122, 19.238], [2.055, 5.047, 20.706], [9.313, 0.698, 18.919], [7.048, 4.077, 19.916], [7.399, 0.969, 21.061], [1.678, 9.505, 15.629], [9.844, 8.78, 19.692], [0.333, 5.195, 24.752], [2.084, 3.9, 24.378], [8.866, 2.153, 17.505], [6.963, 1.728, 18.126], [4.84, 9.66, 18.549], [7.334, 10.443, 24.754], [7.304, 6.408, 21.181], [4.342, 1.469, 19.754], [9.085, 5.154, 22.794], [7.392, 8.714, 16.802], [2.084, 10.403, 22.797], [5.584, 5.155, 22.796], [5.584, 2.43, 22.991], [2.56, 3.904, 16.858], [5.584, 3.901, 24.379], [7.333, 6.566, 23.278], [1.92, 5.714, 18.824], [0.635, 6.531, 20.955], [8.168, 3.965, 16.963], [2.084, 2.429, 22.989], [9.455, 5.748, 14.946], [3.834, 2.754, 24.804], [3.833, 1.314, 23.28], [3.256, 9.478, 17.05], [7.334, 8.002, 24.806], [2.083, 5.154, 22.795], [2.084, 9.15, 24.379], [9.307, 1.284, 13.719], [3.783, 6.09, 21.145], [0.333, 6.565, 23.277], [5.585, 9.151, 24.38], [0.332, 1.314, 23.279], [2.083, 7.681, 22.987], [3.834, 10.444, 24.755], [2.243, 8.474, 18.383], [9.624, 0.438, 16.499], [0.699, 7.397, 19.003], [2.466, 0.915, 17.264], [7.333, 1.315, 23.28], [3.833, 6.566, 23.278], [5.66, 5.369, 20.637], [9.896, 5.83, 18.516], [8.041, 4.902, 15.474], [8.156, 3.574, 14.353], [0.045, 7.599, 15.15], [2.18, 4.297, 14.212], [0.361, 3.934, 21.172], [7.611, 10.298, 12.646], [10.459, 3.687, 14.027], [8.855, 9.137, 14.556], [6.508, 5.661, 16.004], [1.365, 5.931, 16.113], [6.571, 9.408, 14.841], [6.194, 4.144, 17.855], [8.966, 5.051, 20.485], [0.11, 2.87, 16.328], [4.835, 2.604, 16.726], [4.407, 4.119, 19.251], [4.014, 5.638, 15.325], [2.932, 5.011, 12.092], [6.641, 1.204, 14.872], [7.67, 2.038, 13.771], [4.957, 1.451, 15.393], [4.07, 6.712, 12.219], [5.857, 7.345, 14.154], [0.37, 2.531, 20.167], [7.002, 0.745, 11.219], [4.003, 1.545, 13.918], [5.759, 6.657, 12.416], [7.078, 7.5, 11.632], [10.243, 8.096, 17.19]]}, "structure_after_r2SCAN": {"cell_angstrom": [10.5, 10.5, 30.0], "elements": "O Si Si O O O Si O O O O Si O Si Si O Si Si O O O Si Si O O O O O O O O O Si O O O Si Si O O O Si O O O O Si O Si O Si O O O O Si O O Si Si O O Si Si O O Si O Si O O O Hf O O Hf O O Hf O O O Hf Hf Hf O O Hf O O Hf O O Hf O O O Hf O O O O O O Hf Hf O O O O O O O O O O O Hf Hf O O O O O O Hf Hf O O Hf O O Hf Hf Hf O O O O Hf O Hf Hf Hf O Al O Ho O O O Ho O O O Ho Ho Ho O O O O Ho O Al Al O O Al Al O Al O O", "tags": "110111100111101011111011101101111001010000000011000001100111110010010000122122112221122122111222111111122111211212221221112122122211222221111221111111111111111111111111111111", "positions_angstrom": [[10.483, 4.64, 9.873], [2.284, 8.462, 9.238], [0.545, 3.571, 8.794], [0.706, 4.796, 12.336], [1.449, 8.569, 10.632], [7.0, 2.325, 12.12], [2.83, 2.642, 10.17], [4.433, 6.752, 5.207], [5.133, 9.379, 5.703], [0.227, 0.293, 10.431], [4.955, 5.638, 9.419], [8.51, 7.513, 10.903], [8.875, 8.976, 10.34], [8.955, 9.348, 6.843], [5.347, 6.509, 15.473], [5.259, 4.156, 5.263], [2.648, 4.874, 15.604], [9.146, 10.117, 13.353], [4.808, 10.169, 15.786], [3.893, 1.66, 9.485], [8.759, 4.236, 11.788], [8.358, 6.497, 8.097], [1.039, 9.867, 11.478], [6.214, 4.862, 12.425], [3.094, 4.192, 10.157], [4.256, 7.725, 7.644], [8.677, 6.509, 9.641], [9.697, 6.745, 11.755], [6.817, 6.023, 8.021], [2.342, -0.001, 12.213], [6.037, 6.221, 18.796], [2.749, 2.466, 11.846], [4.623, 0.216, 9.284], [9.848, 2.943, 7.819], [9.446, 10.3, 8.057], [4.918, 7.665, 16.551], [4.066, 5.213, 5.641], [2.713, 1.36, 13.045], [5.896, 3.523, 7.673], [5.955, 1.586, 5.748], [10.474, 4.151, 5.53], [6.244, 3.152, 6.127], [1.408, 8.662, 7.88], [2.59, 8.597, 5.64], [10.284, 9.016, 5.918], [8.441, 7.936, 7.417], [7.173, 3.915, 11.565], [9.881, 3.12, 18.921], [6.064, 0.06, 6.361], [7.864, 3.404, 5.941], [1.165, 8.214, 6.347], [2.559, 4.74, 5.193], [1.379, 4.453, 7.696], [8.247, 0.994, 10.084], [1.388, 2.384, 9.459], [1.242, 4.994, 6.145], [0.971, 6.608, 6.176], [2.641, 6.866, 9.313], [10.014, 5.177, 11.322], [9.328, 10.41, 9.666], [5.601, 0.042, 10.548], [6.889, 3.996, 9.976], [9.262, 3.897, 6.605], [3.867, 6.323, 8.434], [3.442, 9.593, 9.318], [5.434, 0.229, 7.861], [4.122, 8.143, 6.046], [10.486, 9.49, 12.674], [6.134, 4.733, 8.734], [9.126, 5.378, 7.247], [7.634, 10.082, 6.204], [3.843, 5.244, 7.24], [9.069, 9.356, 17.816], [5.71, 7.567, 22.972], [5.709, 10.29, 22.778], [1.085, 0.801, 15.863], [9.209, 7.566, 22.97], [7.461, 5.08, 24.733], [0.759, 4.38, 17.742], [7.451, 9.285, 19.311], [9.212, 10.29, 22.778], [0.459, 2.64, 24.783], [9.21, 3.787, 24.36], [6.193, 0.561, 19.522], [6.152, 8.078, 18.22], [3.959, 5.081, 24.733], [9.208, 2.316, 22.97], [3.61, 2.504, 18.307], [3.959, 7.889, 24.785], [7.459, 2.639, 24.788], [9.183, 10.254, 20.729], [0.252, 1.001, 21.071], [1.44, 1.62, 14.059], [9.211, 9.036, 24.362], [0.46, 7.888, 24.784], [0.46, 10.331, 24.735], [1.859, 3.028, 19.213], [2.168, 4.968, 20.689], [9.375, 0.607, 18.907], [7.164, 3.972, 19.891], [7.5, 0.86, 21.045], [1.744, 9.414, 15.624], [9.94, 8.698, 19.668], [0.458, 5.081, 24.733], [2.21, 3.786, 24.359], [8.951, 2.062, 17.5], [7.041, 1.644, 18.106], [4.914, 9.57, 18.536], [7.459, 10.329, 24.735], [7.436, 6.292, 21.16], [4.458, 1.396, 19.738], [9.211, 5.04, 22.775], [7.446, 8.667, 16.785], [2.21, 10.289, 22.778], [5.71, 5.041, 22.777], [5.71, 2.316, 22.972], [2.646, 3.839, 16.853], [5.71, 3.787, 24.36], [7.459, 6.452, 23.259], [2.003, 5.624, 18.806], [0.75, 6.448, 20.948], [8.266, 3.886, 16.968], [2.21, 2.315, 22.97], [9.544, 5.655, 14.961], [3.96, 2.64, 24.786], [3.959, 1.2, 23.261], [3.333, 9.394, 17.037], [7.46, 7.888, 24.787], [2.209, 5.04, 22.776], [2.21, 9.036, 24.36], [9.345, 1.208, 13.711], [3.903, 5.984, 21.127], [0.459, 6.451, 23.259], [5.71, 9.037, 24.362], [0.458, 1.2, 23.26], [2.209, 7.567, 22.968], [3.96, 10.33, 24.736], [2.327, 8.368, 18.347], [9.715, 0.336, 16.501], [0.784, 7.309, 18.996], [2.548, 0.825, 17.256], [7.459, 1.201, 23.261], [3.959, 6.452, 23.259], [5.791, 5.266, 20.616], [9.984, 5.733, 18.538], [8.123, 4.817, 15.479], [8.24, 3.499, 14.353], [0.115, 7.513, 15.16], [2.227, 4.2, 14.219], [0.477, 3.849, 21.153], [7.644, 10.219, 12.645], [10.528, 3.596, 14.053], [8.912, 9.05, 14.55], [6.566, 5.548, 15.982], [1.433, 5.861, 16.096], [6.635, 9.326, 14.841], [6.291, 4.052, 17.847], [9.084, 4.941, 20.482], [0.192, 2.779, 16.314], [4.923, 2.527, 16.712], [4.515, 4.032, 19.218], [4.068, 5.574, 15.276], [2.943, 4.94, 12.138], [6.7, 1.123, 14.85], [7.724, 1.98, 13.766], [5.025, 1.368, 15.379], [4.086, 6.634, 12.235], [5.918, 7.279, 14.151], [0.478, 2.445, 20.158], [7.021, 0.688, 11.233], [4.041, 1.468, 13.916], [5.778, 6.594, 12.421], [7.089, 7.439, 11.614], [10.305, 7.987, 17.177]]}, "notes_on_the_results": {"known_limit": "Where our DFT code holds a lanthanide's 4f shell in the core, it uses pslibrary's PAW files with an added f projector. That projector was set by agreement with VASP, so a repeat in VASP isn't wholly independent. "}, "run_times": ["melt and quench of 2 cells with the learned potential PET-MAD, 64 runs (174 atoms): 2,247 to 5,195 s each on 4 vCPUs (AMD EPYC, Intel Xeon).", "r²SCAN relaxation in our DFT code, 128 runs (174 atoms): 154 to 872 s each on 16 vCPUs (AMD EPYC, Intel Xeon).", "HSE06 single point in our DFT code, 4 runs (174 atoms): 819 to 1,365 s each on 16 vCPUs (AMD EPYC, Intel Xeon)."]}